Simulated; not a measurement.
{"formula": "BaPr2FeS5", "space_group": "I4/mcm", "property": "a calculation that gave no result", "of": {"calculation": "the electrons' response", "settings": {"functional": "hse06"}}, "method": {"name": "the electrons' response in HSE06, for the crystal as relaxed in r²SCAN", "program": "our DFT code"}, "notes": ["The remaining notes are on the crystal's structure and ground state.", "Pr is calculated as trivalent, with its 4f electrons held in the core, so their moment and levels are left out. Its PAW file is pslibrary's, regenerated with an added f projector that was set by agreement with VASP.", "r²SCAN can choose the wrong magnetic order, or give one to a crystal that really has none."], "caution": "The crystal's structure or ground state is in some doubt; see the notes after the results.", "structure": {"cell": {"a": 7.943, "c": 13.522}, "sites": [["Ba", "4a", 0, 0, 0.25], ["Pr", "8h", 0.1618, 0.6618, 0], ["Fe", "4b", 0, 0.5, 0.25], ["S", "4c", 0, 0, 0], ["S", "16l", 0.1484, 0.6484, 0.3633]], "relaxed_in": "r²SCAN", "starting_structure": "a calculated one from the Materials Project"}, "ground_state": {"method": "r²SCAN", "program": "our DFT code", "energy_above_hull_meV_per_atom": 11, "magnetic_order_without_4f_moments": "antiferromagnetic"}, "notes_on_the_results": {"notes": ["It was stopped before it finished.", "The remaining notes are on the crystal's structure and ground state.", "Calculated moments can open a gap as narrow as this crystal's in one that is really a metal, as r²SCAN's do in TaSe₂, though a real gap may also be wider."]}, "run_times": {"this_calculation": ["Our DFT code, HSE06 single point (36 atoms, 16 k-points, spin-polarised): 2.1 h on 16 vCPUs (AMD EPYC).", "Our DFT code, HSE06 DFPT permittivity and Born charges with their ground state, unfinished (36 atoms, 16 k-points, spin-polarised): 10 h on 32 vCPUs (Intel Xeon).", "Together these used 354 vCPU-hours."]}}